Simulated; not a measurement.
{"formula": "SnO2", "space_group": "Pbcn", "property": "point defect", "of": {"defect": "Nb on Sn's site"}, "method": {"name": "r²SCAN supercell at one k-point, searched from several starting structures in PBEsol, relaxed in VASP, given its energies by single points in our DFT code, corrected for its size, and set against HSE06's band edges", "program": "VASP 6.6.1 for the supercells' structures, with our DFT code for their energies, our DFT code for the band edges and the permittivity, and pydefect 0.10.1 for the correction", "known_error": "Twenty donors' levels were 0.15 eV from measured ones on average, but the seven deeper than 0.1 eV were 0.4 off and the worst 1.4; formation energies were 0.5 eV off for Schottky and Frenkel pairs, nearly all in halides, and a like calculation of neutral oxygen vacancies was 0.8 eV off. All those tests but the oxygen vacancies' had VASP's energies for the supercells, and not our DFT code's. The cells weren't relaxed again in our DFT code, which would usually change the energies only slightly."}, "notes": ["Charges from +1 to −1 were calculated, in a supercell of 96 atoms whose images lie 11.1 Å apart. There, at one mean-value k-point, away from Γ, VASP relaxed ten defect structures with PBEsol, and then, with r²SCAN, the best at each charge that the defect held. A relaxation stops, often at its first step in the second functional, once it is predicted to gain under 4 meV more in the first or 8 meV in the second, and that gain is counted. One that runs out of steps may have up to 50 meV left. The size correction (after Kumagai and Oba) uses a static permittivity of 11.4 to 12.0 by axis.", "The remaining notes are on the crystal's structure and ground state.", "The gap of an oxide of Zn, Cd, In or tetravalent Sn in r²SCAN is often half the real one."], "caution": "Some of these results are doubtful; see the notes after them.", "structure": {"cell": {"a": 4.731, "b": 5.745, "c": 5.239}, "sites": [["Sn", "4c", 0, 0.1651, 0.25], ["O", "8d", 0.2298, 0.1077, 0.5789]], "relaxed_in": "r²SCAN", "starting_structure": "a calculated one from the Open Quantum Materials Database"}, "values": {"host_band_gap_eV": 3.13, "stable_charges": [1, 0], "further_charges_may_be_stable": true, "transition_levels": [{"charges": "+1/0", "above_valence_band_eV": 3.11, "below_conduction_band_eV": 0.02, "kind": "shallow donor"}], "formation_energy_with_fermi_level_at_valence_band_top_eV": {"+1": -3.17, "0": -0.06}, "formation_energy_with_fermi_level_in_mid_gap_eV": -1.6, "growth_for_these_energies": {"favours_the_defect": "most", "chemical_potentials_from_elements_at_0_K_eV": {"Nb": -3.87, "Sn": -0.56}, "in_equilibrium_with": ["solid SnNb₂O₆ from the Materials Project"]}}, "ground_state": {"method": "r²SCAN", "program": "our DFT code", "energy_above_hull_meV_per_atom": 17, "magnetic_order": "none"}, "notes_on_the_results": {"notes": ["Aligned by the mean electrostatic potential, HSE06's valence-band top lies 0.89 eV below r²SCAN's, and its conduction-band bottom 0.14 eV above r²SCAN's, whose gap is 2.10 eV with the supercell's settings. These values leave out spin–orbit coupling, which hardly changes the ground state's gap. Unless it is said below, a deep level stays put while those edges move, so its depth changes by that edge's shift.", "The formation energies and levels are from single points in our DFT code with r²SCAN, at the same k-point, on the structures that VASP relaxed: the perfect cell's and the defect's at a charge of +1. The elements' energies are our DFT code's too, as the chemical potentials are. The structures, the spins, the orbitals that decide which states count and the band masses are VASP's. So are r²SCAN's own gap and band edges above.", "The level (+1/0) is shallow: no deeper state of its electron was found by a search that began in PBEsol, and a hydrogen-like model with a calculated band mass of 0.21 free-electron masses binds it by roughly 0.022 eV.", "At a charge of +1, it has 6 O at 1.95 to 2.12 Å, where Sn had 6 O at 2.04 to 2.11 Å.", "Where Nb has a partly filled d or f shell, its levels are less sure, since r²SCAN misplaces such a shell. At a charge of −1 the extra electrons spread widely from each of the search's usual starting structures that settled in PBEsol, whose conduction band lies too low. So four distorted starting structures were relaxed again at a k-point where that band lies 1.23 eV higher. None gave a settled structure with those electrons localised in the gap. A DX centre isn't ruled out.", "O₂ is taken as no richer than at 1000 K and 1 bar, and all else is at 0 K. When neutral it costs about nothing, so it mixes freely with the host.", "Only the nearest neighbours are listed, so longer bonds may be left out. HSE06 often makes so wide a gap too narrow, by a few tenths of an eV or, in the widest, by over 2 eV, so levels may lie further from one edge or both than is given, and one just inside the true gap may be missed. The edges' error also passes into the formation energies of charged states, and of those with a shallow or localised carrier.", "The remaining notes are on the crystal's structure and ground state.", "The crystal lies 17 meV per atom above another structure of this formula, one from the Materials Project in space group P4_2/mnm."]}, "run_times": {"this_property": ["Our DFT code, r²SCAN single point, 3 runs: from 7 s (12 atoms, 72 k-points) to 30 s (96 atoms, 1 k-point) on 4 vCPUs (Intel Xeon), summing to 66 s.", "Our DFT code, HSE06 single point with band energies (12 atoms, 64 k-points, bands at 2 k-points): 21 s on 16 vCPUs (Intel Xeon 6975P-C).", "Our DFT code, r²SCAN single point with band energies (12 atoms, 128 k-points, bands at 4 k-points): 5 s on 4 vCPUs (AMD EPYC).", "Our DFT code, r²SCAN DFPT Γ-point phonons, permittivity and Born charges with their ground state (12 atoms, 120 k-points, further k-points of its own for the field's response): 2.6 min on 4 vCPUs (Intel Xeon 6975P-C).", "pydefect, finite-size charge corrections, 10 runs: 2 to 4 s each on 4 vCPUs, summing to 25 s.", "Its runs, timed or not, include those on the perfect crystal, and any on an element, but not those behind its hull of competing phases."]}}